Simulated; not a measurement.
{"material": "amorphous Ga₀.₆Ca₀.₄O₁.₁₁N₀.₁₂ on GaN", "family": "amorphous insulators on GaN and silicon carbide", "design": {"channel": "GaN", "host": "Ga", "guest": "Ca", "share": 0.4, "nitrogen": 0.1}, "what": "one periodic stack of amorphous Ga₀.₆Ca₀.₄O₁.₁₁N₀.₁₂ and GaN(0001), with two interfaces", "formula": "Ca23Ga154H18N128O71", "method": "Quenched from the melt with the learned potential PET-MAD, and partly relaxed in r²SCAN with the channel's inner planes held. The barriers use this stack's line-up, HSE06 edges for the channel, and dielectric-dependent PBE0 edges for the vibrating glass. The channel is two mirrored halves, whose backs are capped with hydrogen and face each other across a gap.", "check_against_measurements": {"summary": "Barriers for holes were compared with 18 photoemission values from three groups, mostly of simple oxides on GaN. A change of insulator within one group's values was 0.63 eV off, against 1.03 eV for predicting no change, but among the metal oxides alone it was hardly better than predicting no change. Barriers for electrons failed the same check (1.6 eV off, no better than no change), and oxynitrides, the interface's own dipole and the other properties are unchecked.", "properties": {"barrier for holes": {"bar": "missed, with an error in a change of 0.63 eV, where 0.5 was allowed and predicting no change gives 1.03", "least_change_taken_as_resolved": "0.65 eV"}}, "failed": {"barrier for electrons": "an error in a change of 1.63 eV, against a bar of 0.50 and 1.60 for predicting no change"}}, "known_limit": "Against 12 measured cases on GaN and SiC, ten of this method's conduction edges were within about 0.8 eV, as often high as low. MgO's was about 3 eV too low, and that of an oxide of Al and Ti 1.5 eV too high. So a change in the barrier for electrons between insulators was no better than predicting none.", "caveats": ["By our own rule, a cell is partly crystallised if its cations' strongest Bragg peak is over half a perfect crystal's. Glassy ones have 0.15 to 0.4 of it, and some lie between.", "The hybrid's gaps of these glasses can miss those of real films by about 2 eV either way. Silica's is 9.9 eV against a measured 8.9 (Afanas'ev and Stesmans, 2000), and MgO's barriers on GaN are 2.3 eV for holes and 0.1 for electrons, against a measured 1.2 and 2.8 (Supardan and colleagues, 2019)."], "against_photoemission": "This very pair wasn't compared. In the check's Ga₂O₃ on GaN, the insulator's conduction edge over the channel's valence edge is 0.38 eV below one group's measured value, and the barrier for holes is within 0.1 eV of one group's measured value. Nitrogen moves the valence edge, and this design may miss by another amount.", "quench_ps": 14.1, "partly_crystallised": false, "strongest_bragg_peak_of_the_cations": 0.278, "barriers_ev": {"electrons": 0.792, "holes": 0.563}, "r2scan_gap_at_one_k_point_ev": 1.413, "largest_force_left_ev_angstrom": 0.247, "structure_from_learned_potential": {"lattice_angstrom": [[9.567, 5.524, 0.0], [-9.567, 5.524, 0.0], [0.0, 0.0, 48.838]], "sites_fractional": [["Ga", 0.0, 0.4974, 0.5774], ["Ga", 0.1658, 0.831, 0.5678], ["Ga", 0.0021, 0.0006, 0.5747], ["Ga", 0.1675, 0.3316, 0.5737], ["Ga", 0.334, 0.6644, 0.5745], ["Ga", 0.3351, 0.1683, 0.5737], ["Ga", 0.5005, 0.5, 0.5755], ["Ga", 0.6664, 0.8317, 0.5749], ["Ga", 0.5041, 0.0027, 0.5762], ["Ga", 0.6717, 0.333, 0.5741], ["Ga", 0.8289, 0.6592, 0.576], ["Ga", 0.8337, 0.1651, 0.5759], ["N", 0.1654, 0.6637, 0.5614], ["N", 0.3353, 0.9994, 0.562], ["N", 0.1683, 0.165, 0.5609], ["N", 0.3344, 0.498, 0.5609], ["N", 0.4997, 0.8348, 0.5622], ["N", 0.5034, 0.333, 0.5617], ["N", 0.6673, 0.6668, 0.5614], ["N", 0.8347, 0.9993, 0.5621], ["N", 0.6683, 0.1656, 0.5612], ["N", 0.8366, 0.4992, 0.5616], ["N", 0.9969, 0.8296, 0.562], ["N", 0.9994, 0.3304, 0.5617], ["Ga", 0.166, 0.6637, 0.521], ["Ga", 0.3358, 0.0016, 0.5208], ["Ga", 0.1667, 0.1668, 0.5211], ["Ga", 0.3339, 0.4994, 0.5214], ["Ga", 0.5002, 0.8338, 0.5219], ["Ga", 0.5012, 0.3343, 0.5216], ["Ga", 0.6665, 0.6666, 0.5217], ["Ga", 0.8332, 0.0004, 0.5219], ["Ga", 0.6674, 0.1667, 0.5215], ["Ga", 0.8343, 0.5001, 0.5218], ["Ga", 0.9973, 0.8325, 0.521], ["Ga", 0.9994, 0.3327, 0.5219], ["N", 0.0, 0.5, 0.5082], ["N", 0.1667, 0.8333, 0.5082], ["N", 0.0, 0.0, 0.5082], ["N", 0.1667, 0.3333, 0.5082], ["N", 0.3333, 0.6667, 0.5082], ["N", 0.3333, 0.1667, 0.5082], ["N", 0.5, 0.5, 0.5082], ["N", 0.6667, 0.8333, 0.5082], ["N", 0.5, 0.0, 0.5082], ["N", 0.6667, 0.3333, 0.5082], ["N", 0.8333, 0.6667, 0.5082], ["N", 0.8333, 0.1667, 0.5082], ["Ga", 0.0, 0.5, 0.4681], ["Ga", 0.1667, 0.8333, 0.4681], ["Ga", 0.0, 0.0, 0.4681], ["Ga", 0.1667, 0.3333, 0.4681], ["Ga", 0.3333, 0.6667, 0.4681], ["Ga", 0.3333, 0.1667, 0.4681], ["Ga", 0.5, 0.5, 0.4681], ["Ga", 0.6667, 0.8333, 0.4681], ["Ga", 0.5, 0.0, 0.4681], ["Ga", 0.6667, 0.3333, 0.4681], ["Ga", 0.8333, 0.6667, 0.4681], ["Ga", 0.8333, 0.1667, 0.4681], ["N", 0.1667, 0.6667, 0.455], ["N", 0.3333, 1.0, 0.455], ["N", 0.1667, 0.1667, 0.455], ["N", 0.3333, 0.5, 0.455], ["N", 0.5, 0.8333, 0.455], ["N", 0.5, 0.3333, 0.455], ["N", 0.6667, 0.6667, 0.455], ["N", 0.8333, 1.0, 0.455], ["N", 0.6667, 0.1667, 0.455], ["N", 0.8333, 0.5, 0.455], ["N", 0.0, 0.8333, 0.455], ["N", 1.0, 0.3333, 0.455], ["Ga", 0.1667, 0.6667, 0.415], ["Ga", 0.3333, 1.0, 0.415], ["Ga", 0.1667, 0.1667, 0.415], ["Ga", 0.3333, 0.5, 0.415], ["Ga", 0.5, 0.8333, 0.415], ["Ga", 0.5, 0.3333, 0.415], ["Ga", 0.6667, 0.6667, 0.415], ["Ga", 0.8333, 1.0, 0.415], ["Ga", 0.6667, 0.1667, 0.415], ["Ga", 0.8333, 0.5, 0.415], ["Ga", 0.0, 0.8333, 0.415], ["Ga", 1.0, 0.3333, 0.415], ["N", 0.0, 0.5, 0.4019], ["N", 0.1667, 0.8333, 0.4019], ["N", 0.0, 0.0, 0.4019], ["N", 0.1667, 0.3333, 0.4019], ["N", 0.3333, 0.6667, 0.4019], ["N", 0.3333, 0.1667, 0.4019], ["N", 0.5, 0.5, 0.4019], ["N", 0.6667, 0.8333, 0.4019], ["N", 0.5, 0.0, 0.4019], ["N", 0.6667, 0.3333, 0.4019], ["N", 0.8333, 0.6667, 0.4019], ["N", 0.8333, 0.1667, 0.4019], ["Ga", 0.0, 0.5, 0.3618], ["Ga", 0.1667, 0.8333, 0.3618], ["Ga", 0.0, 0.0, 0.3618], ["Ga", 0.1667, 0.3333, 0.3618], ["Ga", 0.3333, 0.6667, 0.3618], ["Ga", 0.3333, 0.1667, 0.3618], ["Ga", 0.5, 0.5, 0.3618], ["Ga", 0.6667, 0.8333, 0.3618], ["Ga", 0.5, 0.0, 0.3618], ["Ga", 0.6667, 0.3333, 0.3618], ["Ga", 0.8333, 0.6667, 0.3618], ["Ga", 0.8333, 0.1667, 0.3618], ["N", 0.1667, 0.6667, 0.3487], ["N", 0.3333, 1.0, 0.3487], ["N", 0.1667, 0.1667, 0.3487], ["N", 0.3333, 0.5, 0.3487], ["N", 0.5, 0.8333, 0.3487], ["N", 0.5, 0.3333, 0.3487], ["N", 0.6667, 0.6667, 0.3487], ["N", 0.8333, 1.0, 0.3487], ["N", 0.6667, 0.1667, 0.3487], ["N", 0.8333, 0.5, 0.3487], ["N", 0.0, 0.8333, 0.3487], ["N", 1.0, 0.3333, 0.3487], ["H", 0.3333, 1.0, 0.3278], ["H", 0.1667, 0.1667, 0.3278], ["H", 0.3333, 0.5, 0.3278], ["H", 0.5, 0.8333, 0.3278], ["H", 0.6667, 0.6667, 0.3278], ["H", 0.6667, 0.1667, 0.3278], ["H", 0.8333, 0.5, 0.3278], ["H", 0.0, 0.8333, 0.3278], ["H", 1.0, 0.3333, 0.3278], ["Ga", 0.9962, 0.5022, 0.0022], ["Ga", 0.164, 0.8357, 0.0002], ["Ga", 0.9972, 0.0023, 0.0028], ["Ga", 0.1652, 0.3372, 1.0], ["Ga", 0.3317, 0.6656, 0.0028], ["Ga", 0.3293, 0.1691, 0.9976], ["Ga", 0.4975, 0.5022, 0.9979], ["Ga", 0.6642, 0.8354, 0.9993], ["Ga", 0.498, 0.9972, 0.9945], ["Ga", 0.664, 0.3301, 0.0004], ["Ga", 0.8312, 0.6655, 0.0041], ["Ga", 0.8311, 0.1682, 0.9996], ["N", 0.1643, 0.6681, 0.014], ["N", 0.3344, 0.0042, 0.0112], ["N", 0.166, 0.1706, 0.0128], ["N", 0.3336, 0.4991, 0.0137], ["N", 0.4993, 0.8356, 0.0125], ["N", 0.4978, 0.3346, 0.0119], ["N", 0.6621, 0.6677, 0.013], ["N", 0.8277, 0.0012, 0.0136], ["N", 0.6602, 0.1621, 0.0121], ["N", 0.8281, 0.4968, 0.0145], ["N", 0.9985, 0.834, 0.0144], ["N", 0.9983, 0.3344, 0.0132], ["Ga", 0.1664, 0.6673, 0.0537], ["Ga", 0.3349, 0.0014, 0.0518], ["Ga", 0.1678, 0.1679, 0.053], ["Ga", 0.3339, 0.4994, 0.0534], ["Ga", 0.5008, 0.8352, 0.0526], ["Ga", 0.4994, 0.3336, 0.0523], ["Ga", 0.6647, 0.6667, 0.0532], ["Ga", 0.8319, 0.0, 0.0533], ["Ga", 0.6649, 0.1649, 0.0523], ["Ga", 0.8324, 0.4988, 0.0541], ["Ga", 0.0009, 0.8337, 0.054], ["Ga", 0.9999, 0.3328, 0.0532], ["N", 0.0, 0.5, 0.0663], ["N", 0.1667, 0.8333, 0.0663], ["N", 0.0, 0.0, 0.0663], ["N", 0.1667, 0.3333, 0.0663], ["N", 0.3333, 0.6667, 0.0663], ["N", 0.3333, 0.1667, 0.0663], ["N", 0.5, 0.5, 0.0663], ["N", 0.6667, 0.8333, 0.0663], ["N", 0.5, 0.0, 0.0663], ["N", 0.6667, 0.3333, 0.0663], ["N", 0.8333, 0.6667, 0.0663], ["N", 0.8333, 0.1667, 0.0663], ["Ga", 0.0, 0.5, 0.1064], ["Ga", 0.1667, 0.8333, 0.1064], ["Ga", 0.0, 0.0, 0.1064], ["Ga", 0.1667, 0.3333, 0.1064], ["Ga", 0.3333, 0.6667, 0.1064], ["Ga", 0.3333, 0.1667, 0.1064], ["Ga", 0.5, 0.5, 0.1064], ["Ga", 0.6667, 0.8333, 0.1064], ["Ga", 0.5, 0.0, 0.1064], ["Ga", 0.6667, 0.3333, 0.1064], ["Ga", 0.8333, 0.6667, 0.1064], ["Ga", 0.8333, 0.1667, 0.1064], ["N", 0.1667, 0.6667, 0.1195], ["N", 0.3333, 1.0, 0.1195], ["N", 0.1667, 0.1667, 0.1195], ["N", 0.3333, 0.5, 0.1195], ["N", 0.5, 0.8333, 0.1195], ["N", 0.5, 0.3333, 0.1195], ["N", 0.6667, 0.6667, 0.1195], ["N", 0.8333, 1.0, 0.1195], ["N", 0.6667, 0.1667, 0.1195], ["N", 0.8333, 0.5, 0.1195], ["N", 0.0, 0.8333, 0.1195], ["N", 1.0, 0.3333, 0.1195], ["Ga", 0.1667, 0.6667, 0.1595], ["Ga", 0.3333, 1.0, 0.1595], ["Ga", 0.1667, 0.1667, 0.1595], ["Ga", 0.3333, 0.5, 0.1595], ["Ga", 0.5, 0.8333, 0.1595], ["Ga", 0.5, 0.3333, 0.1595], ["Ga", 0.6667, 0.6667, 0.1595], ["Ga", 0.8333, 1.0, 0.1595], ["Ga", 0.6667, 0.1667, 0.1595], ["Ga", 0.8333, 0.5, 0.1595], ["Ga", 0.0, 0.8333, 0.1595], ["Ga", 1.0, 0.3333, 0.1595], ["N", 0.0, 0.5, 0.1726], ["N", 0.1667, 0.8333, 0.1726], ["N", 0.0, 0.0, 0.1726], ["N", 0.1667, 0.3333, 0.1726], ["N", 0.3333, 0.6667, 0.1726], ["N", 0.3333, 0.1667, 0.1726], ["N", 0.5, 0.5, 0.1726], ["N", 0.6667, 0.8333, 0.1726], ["N", 0.5, 0.0, 0.1726], ["N", 0.6667, 0.3333, 0.1726], ["N", 0.8333, 0.6667, 0.1726], ["N", 0.8333, 0.1667, 0.1726], ["Ga", 0.0, 0.5, 0.2127], ["Ga", 0.1667, 0.8333, 0.2127], ["Ga", 0.0, 0.0, 0.2127], ["Ga", 0.1667, 0.3333, 0.2127], ["Ga", 0.3333, 0.6667, 0.2127], ["Ga", 0.3333, 0.1667, 0.2127], ["Ga", 0.5, 0.5, 0.2127], ["Ga", 0.6667, 0.8333, 0.2127], ["Ga", 0.5, 0.0, 0.2127], ["Ga", 0.6667, 0.3333, 0.2127], ["Ga", 0.8333, 0.6667, 0.2127], ["Ga", 0.8333, 0.1667, 0.2127], ["N", 0.1667, 0.6667, 0.2258], ["N", 0.3333, 1.0, 0.2258], ["N", 0.1667, 0.1667, 0.2258], ["N", 0.3333, 0.5, 0.2258], ["N", 0.5, 0.8333, 0.2258], ["N", 0.5, 0.3333, 0.2258], ["N", 0.6667, 0.6667, 0.2258], ["N", 0.8333, 1.0, 0.2258], ["N", 0.6667, 0.1667, 0.2258], ["N", 0.8333, 0.5, 0.2258], ["N", 0.0, 0.8333, 0.2258], ["N", 1.0, 0.3333, 0.2258], ["H", 0.3333, 1.0, 0.2467], ["H", 0.1667, 0.1667, 0.2467], ["H", 0.3333, 0.5, 0.2467], ["H", 0.5, 0.8333, 0.2467], ["H", 0.6667, 0.6667, 0.2467], ["H", 0.6667, 0.1667, 0.2467], ["H", 0.8333, 0.5, 0.2467], ["H", 0.0, 0.8333, 0.2467], ["H", 1.0, 0.3333, 0.2467], ["O", 0.4473, 0.5517, 0.7769], ["O", 0.0111, 0.7901, 0.8646], ["O", 0.495, 0.721, 0.8351], ["O", 0.2794, 0.8448, 0.7], ["Ga", 0.421, 0.919, 0.6745], ["N", 0.0043, 0.4785, 0.6154], ["Ca", 0.9817, 0.9248, 0.8279], ["O", 0.2354, 0.2697, 0.7642], ["O", 0.9864, 0.5044, 0.9639], ["O", 0.1072, 0.349, 0.7108], ["O", 0.6868, 0.7811, 0.7615], ["Ga", 0.0786, 0.3066, 0.8996], ["O", 0.8329, 0.0521, 0.7207], ["Ga", 0.4745, 0.02, 0.8477], ["O", 0.2436, 0.0342, 0.9055], ["O", 0.4257, 0.0144, 0.7597], ["O", 0.0166, 0.4012, 0.9218], ["Ga", 0.3131, 0.8193, 0.9484], ["Ga", 0.6904, 0.9401, 0.695], ["Ga", 0.8169, 0.0729, 0.8069], ["O", 0.1579, 0.7925, 0.7511], ["Ga", 0.1685, 0.4858, 0.6271], ["O", 0.6427, 0.3154, 0.7658], ["O", 0.3304, 0.162, 0.612], ["O", 0.6836, 0.6297, 0.6604], ["O", 0.831, 0.6954, 0.8226], ["O", 0.6776, 0.8331, 0.9593], ["N", 0.3239, 0.8793, 0.8639], ["O", 0.8209, 0.6591, 0.9657], ["Ga", 0.8473, 0.3356, 0.9433], ["Ca", 0.4923, 0.7853, 0.7886], ["O", 0.3844, 0.3447, 0.8172], ["Ca", 0.9662, 0.2607, 0.7489], ["O", 0.6109, 0.7501, 0.8899], ["Ga", 0.5484, 0.6831, 0.7349], ["Ca", 0.2145, 0.0209, 0.692], ["O", 0.3219, 0.6576, 0.965], ["Ca", 0.7204, 0.0313, 0.9296], ["Ga", 0.7397, 0.6367, 0.6958], ["O", 0.8633, 0.6282, 0.7616], ["Ca", 0.7905, 0.7072, 0.885], ["Ca", 0.0407, 0.4956, 0.6911], ["O", 0.0251, 0.5576, 0.8263], ["O", 0.8092, 0.1559, 0.6145], ["Ga", 0.0476, 0.3967, 0.8296], ["O", 0.1827, 0.3694, 0.9617], ["Ga", 0.2837, 0.4084, 0.7938], ["O", 0.8265, 0.183, 0.9623], ["Ca", 0.6833, 0.6083, 0.7889], ["O", 0.5189, 0.857, 0.6567], ["Ga", 0.3273, 0.3512, 0.9444], ["O", 0.3189, 0.1892, 0.9592], ["Ca", 0.9685, 0.1871, 0.6793], ["O", 0.9311, 0.1222, 0.9036], ["Ga", 0.5752, 0.1432, 0.7853], ["O", 0.8139, 0.6453, 0.6133], ["Ga", 0.654, 0.4973, 0.6314], ["Ga", 0.6235, 0.8526, 0.8583], ["O", 0.7557, 0.5313, 0.9166], ["O", 0.0473, 0.3677, 0.8671], ["O", 0.2824, 0.7721, 0.7974], ["Ga", 0.4871, 0.1783, 0.6311], ["O", 0.3193, 0.6415, 0.6111], ["Ca", 0.4187, 0.4999, 0.8513], ["O", 0.3756, 0.212, 0.7089], ["Ca", 0.4503, 0.3361, 0.7453], ["O", 0.444, 0.5104, 0.7198], ["Ga", 0.9922, 0.7703, 0.7376], ["Ca", 0.0636, 0.5943, 0.7791], ["O", 0.4076, 0.066, 0.6624], ["O", 0.2161, 0.681, 0.9222], ["O", 0.522, 0.0346, 0.6142], ["Ga", 0.8419, 0.9454, 0.7497], ["Ga", 0.3335, 0.1584, 0.82], ["O", 0.679, 0.3438, 0.9614], ["Ca", 0.2606, 0.5004, 0.7412], ["N", 0.9319, 0.0576, 0.7809], ["O", 0.7842, 0.9939, 0.6617], ["N", 0.1888, 0.0146, 0.7975], ["O", 0.1707, 0.3204, 0.6119], ["Ca", 0.4755, 0.6483, 0.6408], ["O", 0.9327, 0.728, 0.7018], ["Ca", 0.8312, 0.1774, 0.8673], ["Ga", 0.1113, 0.0841, 0.7721], ["Ga", 0.6925, 0.3791, 0.8926], ["O", 0.9404, 0.4456, 0.7363], ["O", 0.6759, 0.769, 0.706], ["N", 0.4897, 0.9728, 0.9548], ["Ga", 0.7849, 0.4542, 0.7436], ["O", 0.6543, 0.03, 0.7886], ["Ga", 0.1712, 0.164, 0.6269], ["Ca", 0.263, 0.6893, 0.8395], ["O", 0.5477, 0.3395, 0.6537], ["Ca", 0.4663, 0.1436, 0.932], ["O", 0.9749, 0.9897, 0.9662], ["O", 0.1493, 0.1519, 0.664], ["Ca", 0.4917, 0.6856, 0.9324], ["N", 0.5015, 0.5028, 0.9573], ["O", 0.2288, 0.1062, 0.8545], ["O", 0.0177, 0.9508, 0.7413], ["Ca", 0.079, 0.0616, 0.9271], ["O", 0.2387, 0.4709, 0.8274], ["N", 0.26, 0.325, 0.9064], ["Ga", 0.8436, 0.3308, 0.6302], ["O", 0.7282, 0.2524, 0.9114], ["O", 0.5002, 0.2848, 0.8925], ["O", 0.6796, 0.3324, 0.613], ["Ca", 0.8423, 0.8369, 0.6371], ["Ca", 0.0032, 0.6825, 0.9316], ["O", 0.6655, 0.841, 0.6127], ["O", 0.799, 0.9631, 0.8392], ["O", 0.0227, 0.0048, 0.6121], ["Ca", 0.5816, 0.2496, 0.6914], ["Ga", 0.3113, 0.208, 0.8869], ["O", 0.8542, 0.3177, 0.6677], ["Ga", 0.9142, 0.6167, 0.8423], ["O", 0.5104, 0.5033, 0.6126], ["N", 0.4929, 0.1371, 0.8194], ["O", 0.235, 0.4981, 0.6617], ["Ga", 0.1524, 0.5201, 0.9464], ["O", 0.9178, 0.8313, 0.9194], ["O", 0.6129, 0.0103, 0.8674], ["O", 0.8788, 0.2469, 0.8216], ["O", 0.4191, 0.7447, 0.7416], ["O", 0.6806, 0.4674, 0.715], ["Ga", 0.2606, 0.9094, 0.7813], ["Ga", 0.1957, 0.9252, 0.8732], ["Ga", 0.6654, 0.4985, 0.9495], ["Ga", 0.3987, 0.8927, 0.7305], ["O", 0.7671, 0.4922, 0.8632], ["O", 0.1608, 0.827, 0.9627], ["Ga", 0.66, 0.9871, 0.6313], ["Ca", 0.3122, 0.3612, 0.6859], ["O", 0.5576, 0.9945, 0.7049], ["Ga", 0.8384, 0.8258, 0.952], ["O", 0.1263, 0.4297, 0.7795]]}, "structure_after_r2scan": {"lattice_angstrom": [[9.567, 5.524, 0.0], [-9.567, 5.524, 0.0], [0.0, 0.0, 48.838]], "sites_fractional": [["Ga", 0.0014, 0.4966, 0.5779], ["Ga", 0.1664, 0.8303, 0.5681], ["Ga", 0.0025, 0.9992, 0.5746], ["Ga", 0.1676, 0.3303, 0.5739], ["Ga", 0.335, 0.6641, 0.574], ["Ga", 0.3351, 0.1672, 0.5738], ["Ga", 0.5009, 0.499, 0.5752], ["Ga", 0.6671, 0.8309, 0.5747], ["Ga", 0.5047, 0.0026, 0.5763], ["Ga", 0.6711, 0.3322, 0.5736], ["Ga", 0.8292, 0.6582, 0.576], ["Ga", 0.834, 0.1635, 0.5757], ["N", 0.1655, 0.6629, 0.5614], ["N", 0.3358, 0.9988, 0.5619], ["N", 0.1686, 0.1641, 0.5609], ["N", 0.3344, 0.4965, 0.5608], ["N", 0.5009, 0.835, 0.5621], ["N", 0.5028, 0.3317, 0.5615], ["N", 0.6678, 0.666, 0.5613], ["N", 0.8355, 0.9987, 0.5619], ["N", 0.669, 0.1648, 0.5611], ["N", 0.8381, 0.4986, 0.5616], ["N", 0.9974, 0.8286, 0.5619], ["N", 0.9998, 0.3296, 0.5618], ["Ga", 0.1658, 0.6635, 0.521], ["Ga", 0.3358, 0.0016, 0.521], ["Ga", 0.1668, 0.1669, 0.5212], ["Ga", 0.3338, 0.4991, 0.5214], ["Ga", 0.5005, 0.8341, 0.5219], ["Ga", 0.501, 0.3342, 0.5216], ["Ga", 0.6666, 0.6666, 0.5217], ["Ga", 0.8333, 0.0004, 0.5219], ["Ga", 0.6675, 0.1666, 0.5215], ["Ga", 0.8346, 0.5002, 0.5219], ["Ga", 0.9973, 0.8324, 0.5211], ["Ga", 0.9994, 0.3327, 0.522], ["N", 0.0, 0.5, 0.5082], ["N", 0.1667, 0.8333, 0.5082], ["N", 0.0, 0.0, 0.5082], ["N", 0.1667, 0.3333, 0.5082], ["N", 0.3333, 0.6667, 0.5082], ["N", 0.3333, 0.1667, 0.5082], ["N", 0.5, 0.5, 0.5082], ["N", 0.6667, 0.8333, 0.5082], ["N", 0.5, 0.0, 0.5082], ["N", 0.6667, 0.3333, 0.5082], ["N", 0.8333, 0.6667, 0.5082], ["N", 0.8333, 0.1667, 0.5082], ["Ga", 0.0, 0.5, 0.4681], ["Ga", 0.1667, 0.8333, 0.4681], ["Ga", 0.0, 0.0, 0.4681], ["Ga", 0.1667, 0.3333, 0.4681], ["Ga", 0.3333, 0.6667, 0.4681], ["Ga", 0.3333, 0.1667, 0.4681], ["Ga", 0.5, 0.5, 0.4681], ["Ga", 0.6667, 0.8333, 0.4681], ["Ga", 0.5, 0.0, 0.4681], ["Ga", 0.6667, 0.3333, 0.4681], ["Ga", 0.8333, 0.6667, 0.4681], ["Ga", 0.8333, 0.1667, 0.4681], ["N", 0.1667, 0.6667, 0.455], ["N", 0.3333, 1.0, 0.455], ["N", 0.1667, 0.1667, 0.455], ["N", 0.3333, 0.5, 0.455], ["N", 0.5, 0.8333, 0.455], ["N", 0.5, 0.3333, 0.455], ["N", 0.6667, 0.6667, 0.455], ["N", 0.8333, 1.0, 0.455], ["N", 0.6667, 0.1667, 0.455], ["N", 0.8333, 0.5, 0.455], ["N", 0.0, 0.8333, 0.455], ["N", 1.0, 0.3333, 0.455], ["Ga", 0.1667, 0.6667, 0.415], ["Ga", 0.3333, 1.0, 0.415], ["Ga", 0.1667, 0.1667, 0.415], ["Ga", 0.3333, 0.5, 0.415], ["Ga", 0.5, 0.8333, 0.415], ["Ga", 0.5, 0.3333, 0.415], ["Ga", 0.6667, 0.6667, 0.415], ["Ga", 0.8333, 1.0, 0.415], ["Ga", 0.6667, 0.1667, 0.415], ["Ga", 0.8333, 0.5, 0.415], ["Ga", 0.0, 0.8333, 0.415], ["Ga", 1.0, 0.3333, 0.415], ["N", 0.0, 0.5, 0.4019], ["N", 0.1667, 0.8333, 0.4019], ["N", 0.0, 0.0, 0.4019], ["N", 0.1667, 0.3333, 0.4019], ["N", 0.3333, 0.6667, 0.4019], ["N", 0.3333, 0.1667, 0.4019], ["N", 0.5, 0.5, 0.4019], ["N", 0.6667, 0.8333, 0.4019], ["N", 0.5, 0.0, 0.4019], ["N", 0.6667, 0.3333, 0.4019], ["N", 0.8333, 0.6667, 0.4019], ["N", 0.8333, 0.1667, 0.4019], ["Ga", 0.0, 0.5, 0.3618], ["Ga", 0.1667, 0.8333, 0.3618], ["Ga", 0.0, 0.0, 0.3618], ["Ga", 0.1667, 0.3333, 0.3618], ["Ga", 0.3333, 0.6667, 0.3618], ["Ga", 0.3333, 0.1667, 0.3618], ["Ga", 0.5, 0.5, 0.3618], ["Ga", 0.6667, 0.8333, 0.3618], ["Ga", 0.5, 0.0, 0.3618], ["Ga", 0.6667, 0.3333, 0.3618], ["Ga", 0.8333, 0.6667, 0.3618], ["Ga", 0.8333, 0.1667, 0.3618], ["N", 0.1667, 0.6667, 0.3487], ["N", 0.3333, 1.0, 0.3487], ["N", 0.1667, 0.1667, 0.3487], ["N", 0.3333, 0.5, 0.3487], ["N", 0.5, 0.8333, 0.3487], ["N", 0.5, 0.3333, 0.3487], ["N", 0.6667, 0.6667, 0.3487], ["N", 0.8333, 1.0, 0.3487], ["N", 0.6667, 0.1667, 0.3487], ["N", 0.8333, 0.5, 0.3487], ["N", 0.0, 0.8333, 0.3487], ["N", 1.0, 0.3333, 0.3487], ["H", 0.3333, 1.0, 0.3278], ["H", 0.1667, 0.1667, 0.3278], ["H", 0.3333, 0.5, 0.3278], ["H", 0.5, 0.8333, 0.3278], ["H", 0.6667, 0.6667, 0.3278], ["H", 0.6667, 0.1667, 0.3278], ["H", 0.8333, 0.5, 0.3278], ["H", 0.0, 0.8333, 0.3278], ["H", 1.0, 0.3333, 0.3278], ["Ga", 0.9979, 0.5031, 0.0017], ["Ga", 0.1656, 0.8366, 0.0001], ["Ga", 0.9992, 0.0035, 0.003], ["Ga", 0.1666, 0.3385, 0.9999], ["Ga", 0.3335, 0.6664, 0.0027], ["Ga", 0.3313, 0.1703, 0.9978], ["Ga", 0.5005, 0.5042, 0.9983], ["Ga", 0.6668, 0.8367, 0.9992], ["Ga", 0.5, 0.998, 0.9944], ["Ga", 0.6657, 0.3311, 0.0001], ["Ga", 0.8338, 0.6673, 0.0041], ["Ga", 0.8327, 0.1688, 0.9989], ["N", 0.1657, 0.6687, 0.0139], ["N", 0.336, 0.005, 0.0112], ["N", 0.1679, 0.1723, 0.0129], ["N", 0.3352, 0.5001, 0.0137], ["N", 0.5013, 0.8362, 0.0125], ["N", 0.5001, 0.3357, 0.012], ["N", 0.6651, 0.6696, 0.0133], ["N", 0.8296, 0.0029, 0.0135], ["N", 0.6627, 0.1635, 0.0118], ["N", 0.8303, 0.498, 0.0143], ["N", 0.0008, 0.8353, 0.0145], ["N", 0.9994, 0.3353, 0.0129], ["Ga", 0.1664, 0.6673, 0.0535], ["Ga", 0.3351, 0.0016, 0.0518], ["Ga", 0.1682, 0.1683, 0.053], ["Ga", 0.334, 0.4996, 0.0533], ["Ga", 0.5012, 0.8354, 0.0526], ["Ga", 0.4998, 0.3336, 0.0523], ["Ga", 0.665, 0.667, 0.0532], ["Ga", 0.8318, 0.0004, 0.0532], ["Ga", 0.6652, 0.1651, 0.0521], ["Ga", 0.8326, 0.4988, 0.0539], ["Ga", 0.0011, 0.8338, 0.054], ["Ga", 0.9998, 0.3329, 0.053], ["N", 0.0, 0.5, 0.0663], ["N", 0.1667, 0.8333, 0.0663], ["N", 0.0, 0.0, 0.0663], ["N", 0.1667, 0.3333, 0.0663], ["N", 0.3333, 0.6667, 0.0663], ["N", 0.3333, 0.1667, 0.0663], ["N", 0.5, 0.5, 0.0663], ["N", 0.6667, 0.8333, 0.0663], ["N", 0.5, 0.0, 0.0663], ["N", 0.6667, 0.3333, 0.0663], ["N", 0.8333, 0.6667, 0.0663], ["N", 0.8333, 0.1667, 0.0663], ["Ga", 0.0, 0.5, 0.1064], ["Ga", 0.1667, 0.8333, 0.1064], ["Ga", 0.0, 0.0, 0.1064], ["Ga", 0.1667, 0.3333, 0.1064], ["Ga", 0.3333, 0.6667, 0.1064], ["Ga", 0.3333, 0.1667, 0.1064], ["Ga", 0.5, 0.5, 0.1064], ["Ga", 0.6667, 0.8333, 0.1064], ["Ga", 0.5, 0.0, 0.1064], ["Ga", 0.6667, 0.3333, 0.1064], ["Ga", 0.8333, 0.6667, 0.1064], ["Ga", 0.8333, 0.1667, 0.1064], ["N", 0.1667, 0.6667, 0.1195], ["N", 0.3333, 1.0, 0.1195], ["N", 0.1667, 0.1667, 0.1195], ["N", 0.3333, 0.5, 0.1195], ["N", 0.5, 0.8333, 0.1195], ["N", 0.5, 0.3333, 0.1195], ["N", 0.6667, 0.6667, 0.1195], ["N", 0.8333, 1.0, 0.1195], ["N", 0.6667, 0.1667, 0.1195], ["N", 0.8333, 0.5, 0.1195], ["N", 0.0, 0.8333, 0.1195], ["N", 1.0, 0.3333, 0.1195], ["Ga", 0.1667, 0.6667, 0.1595], ["Ga", 0.3333, 1.0, 0.1595], ["Ga", 0.1667, 0.1667, 0.1595], ["Ga", 0.3333, 0.5, 0.1595], ["Ga", 0.5, 0.8333, 0.1595], ["Ga", 0.5, 0.3333, 0.1595], ["Ga", 0.6667, 0.6667, 0.1595], ["Ga", 0.8333, 1.0, 0.1595], ["Ga", 0.6667, 0.1667, 0.1595], ["Ga", 0.8333, 0.5, 0.1595], ["Ga", 0.0, 0.8333, 0.1595], ["Ga", 1.0, 0.3333, 0.1595], ["N", 0.0, 0.5, 0.1726], ["N", 0.1667, 0.8333, 0.1726], ["N", 0.0, 0.0, 0.1726], ["N", 0.1667, 0.3333, 0.1726], ["N", 0.3333, 0.6667, 0.1726], ["N", 0.3333, 0.1667, 0.1726], ["N", 0.5, 0.5, 0.1726], ["N", 0.6667, 0.8333, 0.1726], ["N", 0.5, 0.0, 0.1726], ["N", 0.6667, 0.3333, 0.1726], ["N", 0.8333, 0.6667, 0.1726], ["N", 0.8333, 0.1667, 0.1726], ["Ga", 0.0, 0.5, 0.2127], ["Ga", 0.1667, 0.8333, 0.2127], ["Ga", 0.0, 0.0, 0.2127], ["Ga", 0.1667, 0.3333, 0.2127], ["Ga", 0.3333, 0.6667, 0.2127], ["Ga", 0.3333, 0.1667, 0.2127], ["Ga", 0.5, 0.5, 0.2127], ["Ga", 0.6667, 0.8333, 0.2127], ["Ga", 0.5, 0.0, 0.2127], ["Ga", 0.6667, 0.3333, 0.2127], ["Ga", 0.8333, 0.6667, 0.2127], ["Ga", 0.8333, 0.1667, 0.2127], ["N", 0.1667, 0.6667, 0.2258], ["N", 0.3333, 1.0, 0.2258], ["N", 0.1667, 0.1667, 0.2258], ["N", 0.3333, 0.5, 0.2258], ["N", 0.5, 0.8333, 0.2258], ["N", 0.5, 0.3333, 0.2258], ["N", 0.6667, 0.6667, 0.2258], ["N", 0.8333, 1.0, 0.2258], ["N", 0.6667, 0.1667, 0.2258], ["N", 0.8333, 0.5, 0.2258], ["N", 0.0, 0.8333, 0.2258], ["N", 1.0, 0.3333, 0.2258], ["H", 0.3333, 1.0, 0.2467], ["H", 0.1667, 0.1667, 0.2467], ["H", 0.3333, 0.5, 0.2467], ["H", 0.5, 0.8333, 0.2467], ["H", 0.6667, 0.6667, 0.2467], ["H", 0.6667, 0.1667, 0.2467], ["H", 0.8333, 0.5, 0.2467], ["H", 0.0, 0.8333, 0.2467], ["H", 1.0, 0.3333, 0.2467], ["O", 0.4713, 0.558, 0.7742], ["O", 0.016, 0.8067, 0.8645], ["O", 0.4902, 0.7215, 0.8395], ["O", 0.2954, 0.8409, 0.7028], ["Ga", 0.4274, 0.9214, 0.6755], ["N", 0.0066, 0.4765, 0.6163], ["Ca", 0.9765, 0.9317, 0.8261], ["O", 0.2196, 0.2657, 0.7599], ["O", 0.9906, 0.5038, 0.9632], ["O", 0.0939, 0.3715, 0.703], ["O", 0.6998, 0.7844, 0.7638], ["Ga", 0.0962, 0.3142, 0.9001], ["O", 0.8459, 0.0553, 0.7204], ["Ga", 0.4845, 0.0484, 0.8488], ["O", 0.2507, 0.0449, 0.9057], ["O", 0.4318, 0.0345, 0.7594], ["O", 0.0258, 0.4077, 0.92], ["Ga", 0.3167, 0.8224, 0.9482], ["Ga", 0.7006, 0.9396, 0.6965], ["Ga", 0.8199, 0.0867, 0.8063], ["O", 0.1592, 0.7929, 0.7524], ["Ga", 0.1754, 0.4878, 0.6274], ["O", 0.6318, 0.3327, 0.769], ["O", 0.3292, 0.1595, 0.612], ["O", 0.6903, 0.6302, 0.6608], ["O", 0.8306, 0.7033, 0.8235], ["O", 0.6828, 0.8356, 0.9598], ["N", 0.3354, 0.903, 0.8646], ["O", 0.8267, 0.6625, 0.9658], ["Ga", 0.8552, 0.3361, 0.9426], ["Ca", 0.5046, 0.7946, 0.7909], ["O", 0.3553, 0.3463, 0.8123], ["Ca", 0.0019, 0.2785, 0.7436], ["O", 0.6394, 0.8028, 0.8946], ["Ga", 0.5464, 0.6743, 0.7396], ["Ca", 0.214, 0.0206, 0.6929], ["O", 0.3247, 0.6598, 0.9649], ["Ca", 0.7246, 0.0283, 0.9271], ["Ga", 0.7372, 0.639, 0.697], ["O", 0.8704, 0.6229, 0.763], ["Ca", 0.7926, 0.7214, 0.885], ["Ca", 0.9716, 0.4849, 0.6908], ["O", 0.0349, 0.5739, 0.8287], ["O", 0.81, 0.1538, 0.6144], ["Ga", 0.0526, 0.4126, 0.831], ["O", 0.1856, 0.3717, 0.9617], ["Ga", 0.2826, 0.4282, 0.7835], ["O", 0.8306, 0.1819, 0.9613], ["Ca", 0.6872, 0.5952, 0.7899], ["O", 0.5166, 0.8568, 0.6557], ["Ga", 0.3352, 0.3573, 0.9454], ["O", 0.3237, 0.1925, 0.9596], ["Ca", 0.9631, 0.1938, 0.6755], ["O", 0.9473, 0.1321, 0.9031], ["Ga", 0.5745, 0.1589, 0.7867], ["O", 0.8147, 0.6444, 0.6132], ["Ga", 0.6542, 0.4964, 0.6315], ["Ga", 0.6241, 0.8674, 0.8598], ["O", 0.7562, 0.5393, 0.9166], ["O", 0.1073, 0.378, 0.8645], ["O", 0.3004, 0.7951, 0.7987], ["Ga", 0.4841, 0.1747, 0.6316], ["O", 0.321, 0.6433, 0.6104], ["Ca", 0.3603, 0.4746, 0.8467], ["O", 0.3729, 0.214, 0.7083], ["Ca", 0.4423, 0.347, 0.744], ["O", 0.4252, 0.5217, 0.7186], ["Ga", 0.9917, 0.7664, 0.7392], ["Ca", 0.0921, 0.6069, 0.7811], ["O", 0.403, 0.0617, 0.663], ["O", 0.221, 0.6854, 0.9218], ["O", 0.5231, 0.0363, 0.6141], ["Ga", 0.8453, 0.9491, 0.7505], ["Ga", 0.33, 0.1709, 0.819], ["O", 0.6826, 0.346, 0.9613], ["Ca", 0.2597, 0.5816, 0.722], ["N", 0.9354, 0.0676, 0.7813], ["O", 0.783, 0.9875, 0.662], ["N", 0.189, 0.0182, 0.7977], ["O", 0.1681, 0.3163, 0.612], ["Ca", 0.4808, 0.6506, 0.6403], ["O", 0.931, 0.7084, 0.7033], ["Ca", 0.8487, 0.1798, 0.8669], ["Ga", 0.1115, 0.0859, 0.772], ["Ga", 0.7018, 0.3875, 0.8928], ["O", 0.9013, 0.4112, 0.733], ["O", 0.6774, 0.7666, 0.7087], ["N", 0.4933, 0.974, 0.9549], ["Ga", 0.7731, 0.4506, 0.7451], ["O", 0.6518, 0.0431, 0.7906], ["Ga", 0.1705, 0.1609, 0.6271], ["Ca", 0.2726, 0.7133, 0.8408], ["O", 0.546, 0.3376, 0.6532], ["Ca", 0.4731, 0.1467, 0.9319], ["O", 0.9802, 0.9904, 0.9665], ["O", 0.1434, 0.1465, 0.664], ["Ca", 0.4975, 0.6932, 0.9326], ["N", 0.5078, 0.5084, 0.9581], ["O", 0.2377, 0.1277, 0.855], ["O", 0.0174, 0.9469, 0.742], ["Ca", 0.0884, 0.0676, 0.9281], ["O", 0.2265, 0.4987, 0.8153], ["N", 0.2756, 0.3366, 0.9078], ["Ga", 0.8367, 0.3286, 0.6286], ["O", 0.7407, 0.261, 0.911], ["O", 0.5113, 0.2829, 0.8925], ["O", 0.6789, 0.3337, 0.612], ["Ca", 0.845, 0.8365, 0.6375], ["Ca", 0.0073, 0.6866, 0.9308], ["O", 0.6694, 0.8422, 0.6124], ["O", 0.7984, 0.973, 0.8389], ["O", 0.0235, 0.0015, 0.6119], ["Ca", 0.5795, 0.2528, 0.6915], ["Ga", 0.3251, 0.2204, 0.8877], ["O", 0.8207, 0.3052, 0.6659], ["Ga", 0.9216, 0.6334, 0.843], ["O", 0.5128, 0.5031, 0.6121], ["N", 0.497, 0.1637, 0.8205], ["O", 0.2653, 0.5077, 0.6596], ["Ga", 0.1577, 0.5239, 0.9458], ["O", 0.9251, 0.8373, 0.9195], ["O", 0.6253, 0.0342, 0.8664], ["O", 0.8892, 0.2613, 0.8226], ["O", 0.4482, 0.773, 0.7443], ["O", 0.6677, 0.4702, 0.7167], ["Ga", 0.2664, 0.9201, 0.7807], ["Ga", 0.2009, 0.9424, 0.8725], ["Ga", 0.6703, 0.502, 0.9499], ["Ga", 0.43, 0.9182, 0.7317], ["O", 0.7837, 0.5033, 0.8644], ["O", 0.1629, 0.827, 0.9627], ["Ga", 0.66, 0.9849, 0.6316], ["Ca", 0.3035, 0.3604, 0.686], ["O", 0.5733, 0.0067, 0.7042], ["Ga", 0.8432, 0.8286, 0.952], ["O", 0.1715, 0.481, 0.7623]]}, "definitions": "The barrier for holes is the channel's valence edge less the insulator's, and that for electrons is the insulator's conduction edge less the channel's. By our own rule, the glass's valence edge passes over one filled level for every 20 anions, which in oxides usually puts it 0.2 to 0.7 eV under the highest, and with nitrogen can put it further. Its conduction edge passes over up to as many empty levels that are spread over fewer than ten atoms.", "run_times": ["r²SCAN and HSE06 on the channel's crystal (4 atoms): 11 s on 16 vCPUs (Intel Xeon).", "melt, quench and vibrations of the glass with PET-MAD, 6 runs (123 atoms): 1,200 to 4,309 s each on 4 vCPUs (AMD EPYC, Intel Xeon).", "r²SCAN relaxation of the glass in the DFT code, 6 runs (123 atoms): 210 to 453 s each on 16 vCPUs (AMD EPYC, Intel Xeon).", "levels of the glass in the DFT code, once with HSE06 and twice with dielectric-dependent PBE0, 6 runs (123 atoms): 663 to 2,049 s each on 16 vCPUs (Intel Xeon).", "melt and quench of the insulator on the channel with PET-MAD, 10 runs (304 atoms): 701 to 2,039 s each on 16 vCPUs (AMD EPYC, Intel Xeon).", "r²SCAN relaxation of the stack in the DFT code, 10 runs (394 atoms): 457 to 940 s each on 16 vCPUs (Intel Xeon)."]}